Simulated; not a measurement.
{"formula": "FeSO4", "space_group": "Pnma", "property": "relaxed structure and ground state", "method": {"name": "revPBE", "program": "dft", "in_general": "The crystal is relaxed with density functional theory in a plane-wave PAW code, using revPBE, a GGA functional, with spin. DFT starts from a learned potential's guess (PET-MAD or PET-OMat) where that lies near the starting structure, and from the starting structure too where the guess goes far. A few collinear magnetic orders are tried wherever a moment survives, and the relaxation keeps the starting symmetry unless such an order lowers it. All this is at 0 K, for perfectly ordered crystals, without zero-point energy, spin–orbit coupling, a Hubbard U or long-range dispersion forces."}, "structure": {"cell": {"a": 8.861, "b": 7.056, "c": 4.948}, "sites": [["Fe", "4a", 0, 0, 0], ["S", "4c", 0.1754, 0.25, 0.4631], ["O", "4c", 0.1157, 0.25, 0.7462], ["O", "4c", 0.3468, 0.25, 0.462], ["O", "8d", 0.1246, 0.0745, 0.3213]], "relaxed_in": "revPBE", "starting_structure": "a measured one from the Crystallography Open Database", "before_relaxation": {"space_group": "Pnma", "cell": {"a": 8.704, "b": 6.801, "c": 4.787}, "sites": [["Fe", "4a", 0, 0, 0], ["S", "4c", 0.1782, 0.25, 0.4766], ["O", "4c", 0.1222, 0.25, 0.7681], ["O", "4c", 0.3496, 0.25, 0.4686], ["O", "8d", 0.1259, 0.0708, 0.3377]]}}, "values": {"volume_Å3_per_atom": 12.89, "density_g_per_cm3": 3.26, "formation_energy_eV_per_atom": -1.069, "band_gap_eV": 0.44, "least_direct_gap_eV": 0.44, "magnetic_order": "antiferromagnetic", "net_spin_moment_μB_per_formula_unit": 0.0, "largest_atomic_spin_moment_μB": 3.32}, "measured": ["Measured at an unlisted temperature: a = 8.704 Å, b = 6.801 Å and c = 4.787 Å (Weil, Acta Crystallographica E, 2007; COD 2216658). The relaxed volume is 9.2% larger. In the measured cell, the relaxed fractional coordinates put every atom within 0.12 Å of its measured place."], "notes_on_the_results": {"notes": ["Relaxed FeSO₄: space group Pnma, 24 atoms in the primitive cell, 12.89 Å³ per atom, 3.26 g/cm³", "Neighbours: Fe has 6 O (2 at 2.01, 2 at 2.23 and 2 at 2.40 Å) [FeO₆ octahedron, uneven bonds, angles 74 to 106°]. S has 4 O (2 at 1.49, 1 at 1.50 and 1 at 1.52 Å). O1 has 1 S at 1.50 Å and 2 Fe at 2.40 Å. O2 has 1 S at 1.52 Å and 2 Fe at 2.23 Å. O3 has 1 S at 1.49 Å and 1 Fe at 2.01 Å (S–O–Fe 139°). The shortest Fe–Fe distance is 3.53 Å.", "Formation energy: −1.069 eV per atom, from ferromagnetic bcc Fe (space group Im-3m), orthorhombic S₈ (space group Fddd) and O₂ molecules.", "Magnetism: antiferromagnetic, with no net moment. Spins are parallel out to 3.53 Å, and opposed in all of the Fe–Fe pairs at 4.95 Å and in half at 5.07 Å. The spins form (001) layers 2.5 Å apart, two up and two down. The moments within atomic spheres, whose radii are about 0.4 of each atom's shortest bond and so grow with it, are Fe ±3.32, O2 ±0.05, O3 ±0.04 μB.", "This is the lowest state found from 16 collinear starts. On the structure relaxed from parallel spins, rougher runs with fewer k-points give the states these energies in meV per Fe, by the share of Fe–Fe pairs that are opposed: this order (none at 3.53 Å, all at 4.95 Å and half at 5.07 Å), −9.7; none at 3.53 Å, none at 4.95 Å and all at 5.07 Å, −8.2; half at 3.53 Å, all at 4.95 Å and half at 5.07 Å, −7.3; all at 3.53 Å, none at 4.95 Å and none at 5.07 Å, −6.8; parallel, 0. With the full k-points, and relaxed only where that promised a gain, this state lies 9.7 meV per Fe below parallel spins. Relaxing this order promised next to no gain, so its structure is the one to which the parallel start relaxed. The list leaves out further states, from −4.1 up.", "Band gap (revPBE): 0.44 eV, direct. That is in the zone of the magnetic cell, which is twice as large as the crystal's primitive cell and folds its bands."]}, "run_times": {"this_calculation": ["revPBE single point, 10 runs (24 atoms): from 13 s (36 k-points, spin-polarised) to 24 s (54 k-points, spin-polarised, light settings) on 4 vCPUs (AMD EPYC), summing to 3.3 min.", "revPBE single point, 16 runs (spin-polarised): from 8 s (24 atoms, 54 k-points, light settings) to 35 s (48 atoms, 72 k-points) on 16 vCPUs, summing to 4.8 min.", "revPBE relaxation (24 atoms, 72 k-points, spin-polarised, 7 steps): 20 s on 16 vCPUs (AMD EPYC).", "revPBE single point with band energies, 2 runs (48 atoms, 72 k-points, spin-polarised): 90 s (bands at 8 k-points) and 1.7 min (bands at 73 k-points) on 16 vCPUs (Intel Xeon).", "Together these used 2.4 vCPU-hours."]}}